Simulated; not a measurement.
{"material": "amorphous Si₇₇Mg₂₃ oxide", "nominal_atomic_percent": {"Mg": 8.3, "O": 63.9, "Si": 27.8}, "how_its_cells_were_made": "The learned potential PET-MAD-S 1.6 cooled 6 melts of about 101 atoms (starting temperature 3800 to 4500 K) at 83 to 99 K/ps, with its pressure corrected to DFT's, to 45% of their starting temperature, and then to 300 K in a few ps. VASP, in r²SCAN+rVV10 without spin, then relaxed each glass's atoms and volume at 0 K. Springs kept the hot anions from pairing. So fast a quench leaves more disorder than a real glass has, and the composition may really crystallise or unmix.", "cell": "Number 4 of 6. One cell's values scatter about the glass's.", "atoms_in_the_cell": {"Mg": 8, "O": 64, "Si": 28}, "structure": {"method": "A learned potential's quench, last relaxed in r²SCAN+rVV10 by our DFT code.", "cubic_cell_side_angstrom": 11.35, "positions_angstrom": {"Mg": [[2.18, 5.16, 6.19], [6.68, 6.54, 10.85], [3.55, 8.47, 10.41], [7.54, 6.98, 7.97], [4.96, 5.95, 5.79], [5.81, 7.29, 2.37], [0.51, 7.4, 1.01], [8.68, 9.32, 6.91]], "O": [[7.83, 11.19, 2.61], [11.21, 7.86, 5.39], [7.19, 8.04, 9.69], [4.25, 2.09, 3.63], [0.71, 5.56, 2.12], [10.11, 4.2, 1.27], [6.44, 10.3, 11.05], [1.3, 10.1, 1.3], [10.34, 2.46, 8.43], [6.52, 5.54, 6.82], [5.64, 7.36, 4.41], [8.29, 1.18, 7.35], [4.91, 6.97, 0.53], [5.96, 9.43, 2.11], [10.15, 5.55, 6.04], [9.22, 0.46, 9.69], [0.4, 0.96, 5.96], [0.51, 8.34, 2.89], [9.27, 1.79, 1.8], [8.18, 3.77, 7.85], [4.24, 1.18, 9.03], [9.53, 6.22, 2.89], [2.25, 0.08, 10.51], [3.2, 5.02, 11.18], [3.37, 6.49, 6.91], [4.86, 9.27, 9.27], [2.39, 8.74, 4.7], [9.99, 7.66, 0.79], [2.76, 0.77, 1.79], [6.75, 1.38, 9.49], [2.73, 11.05, 6.04], [9.96, 10.33, 5.99], [2.77, 2.19, 5.75], [6.77, 9.8, 4.55], [9.67, 2.95, 5.88], [10.28, 10.62, 2.01], [1.67, 6.28, 4.34], [11.02, 1.98, 11.13], [3.89, 4.44, 5.17], [0.83, 3.9, 6.1], [7.43, 6.74, 1.32], [0.54, 10.62, 4.03], [9.53, 7.61, 7.49], [8.36, 8.56, 2.83], [2.28, 8.87, 7.3], [2.52, 7.28, 9.38], [1.84, 1.2, 8.09], [2.53, 2.66, 10.29], [6.86, 5.41, 9.31], [7.0, 8.32, 6.61], [7.37, 10.32, 8.53], [9.83, 0.81, 4.11], [5.1, 3.24, 10.43], [5.3, 0.65, 1.54], [3.88, 10.03, 0.58], [2.37, 7.51, 0.58], [5.64, 3.26, 7.95], [0.85, 6.6, 7.38], [3.92, 2.99, 1.27], [10.72, 4.11, 3.87], [4.61, 9.26, 5.96], [3.36, 5.83, 2.34], [2.17, 3.72, 3.49], [8.87, 2.89, 10.7]], "Si": [[4.11, 1.63, 2.09], [9.82, 2.76, 0.66], [9.95, 1.91, 9.88], [6.74, 4.49, 8.0], [7.88, 0.49, 8.77], [6.39, 9.42, 9.6], [2.68, 1.27, 9.45], [2.03, 5.27, 3.08], [10.73, 6.92, 6.67], [5.44, 2.26, 9.19], [2.32, 7.32, 7.83], [3.66, 3.49, 11.11], [3.03, 9.48, 6.02], [8.86, 7.32, 1.84], [3.31, 3.09, 4.54], [1.09, 7.85, 4.38], [7.31, 9.75, 3.05], [10.53, 5.01, 2.59], [2.51, 10.97, 0.7], [10.8, 11.31, 5.12], [0.3, 9.98, 2.58], [3.43, 6.33, 0.76], [6.0, 8.63, 5.4], [5.44, 10.49, 0.93], [9.33, 0.44, 2.64], [10.74, 4.12, 5.52], [9.12, 2.59, 7.32], [1.92, 1.03, 6.47]]}}, "density": {"method": "The volume that VASP's r²SCAN+rVV10 gave after the learned potential's quench.", "known_error": "It was 4% from the measured density (root mean square) in 45 oxide glasses and dense films.", "g_per_cm3": 2.28}, "thermal_conductivity": {"method": "Calculated by the harmonic theory of Allen and Feldman, in r²SCAN+rVV10 without spin, by our plane-wave PAW DFT code. That relaxed the cell's atoms again at its volume, to 0.003 eV/Å, and found its force constants by perturbation theory, at 500 eV and Γ. They were interpolated to 4×4×4 wavevectors, with the long-ranged forces of the Born charges. A mode's diffusivity sums its couplings to the others by the heat flux, and we gave that sum's delta function a Gaussian's standard deviation of 1.5 meV, which is four spacings of the lower half of the modes. The modes have Bose–Einstein statistics, and the structure is frozen at every temperature. Anharmonicity, the long free paths of sound waves, any electrons' heat and a film's interfaces are left out.", "known_error": "It usually reads low, and it failed its check on films. For about 55 bulk oxide glasses at room temperature, it gave a median 0.8 of the measured value, and 0.65 to 1.1 for eight in ten. About a quarter of those were measured as diffusivities, which we multiplied by our own heat capacities. For 19 oxide and nitride films the median was 0.8 too, but that range was 0.5 to 1.6, and it predicted the changes between one laboratory's films no better than assuming none. In–Zn and In–Ga–Zn oxides read 0.45 to 0.75, and no oxide of Hf or Zr could be checked. Other temperatures are nearly unchecked, and the cold values can be much lower still, as Si₃N₄'s was at 100 K.", "at_300_k_w_per_m_k": 0.827, "along_x_y_and_z_at_300_k_w_per_m_k": [0.811, 0.914, 0.757], "by_temperature_w_per_m_k": {"100 K": 0.412, "150 K": 0.575, "200 K": 0.687, "250 K": 0.768, "300 K": 0.827, "400 K": 0.909, "500 K": 0.959, "600 K": 0.993}}, "dielectric_response": {"method": "Perturbation theory in r²SCAN+rVV10 by our DFT code, on a shifted 2×2×2 mesh, with the ions' part from the harmonic modes at Γ. One soft mode can dominate that part in a cell.", "known_error": "These weren't themselves checked against measurements. In 356 oxide cells both constants were a median 2% above those of a method in VASP, whose static constant erred by about 25% against measured oxides. That one was 1.6 to 1.8 times too high for five of nine films with much La or Zr, and only 0.4 to 0.6 of the four highest measured constants, those of Nb₂O₅, SrTa₂O₆, LaLuO₃ and a bismuth borate.", "electronic_dielectric_constant": 2.21, "static_dielectric_constant": 4.38, "mean_born_charges_e": {"Mg": 1.97, "O": -1.6, "Si": 3.09}}, "run_times": ["r²SCAN+rVV10 relaxation, perturbation theory with a field and Allen–Feldman sums in our DFT code (100 atoms): 411 s on 16 vCPUs (AMD EPYC)."]}